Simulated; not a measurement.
{"formula": "Li2Ba2SbP", "space_group": "P-6m2", "property": "Mössbauer parameters", "of": {"nucleus": "121Sb"}, "method": {"name": "r²SCAN+rVV10", "program": "dft", "known_error": "In our tests its isomer shifts missed 16 measured ones by 0.5 mm/s on average, and its quadrupole couplings missed 83 measured ones of various elements, three of them Sb's, by 10% in the median."}, "notes": ["The parameters are for atoms at rest. Velocities are for the γ ray of 37.13 keV. The coupling is eQVzz, for the ground level's tabulated quadrupole moment Q of −543 mb (Stone, IAEA, INDC(NDS)-0833, 2021).", "The isomer shift is against InSb, from the density at the nucleus by a straight line that is fitted to the measured shifts of 16 sites. In our tests that line put InSb itself at +0.47 mm/s, and not at zero. How well it ranks similar crystals hasn't been tested.", "Spin–orbit coupling is left out, which can move the gradients at and beside Sb. In our tests it moved some heavy elements' by next to nothing, and Bi's in Bi₂Se₃ by over half.", "The remaining notes are on the crystal's structure and ground state.", "Without spin–orbit coupling, a narrow gap in r²SCAN+rVV10 of a compound of Sb, Te, Hg or Tl can be too wide as well as too narrow.", "With spin–orbit coupling a gap in r²SCAN+rVV10 is usually too narrow, so it needn't be nearer the real one than the gap without."], "structure": {"cell": {"a": 4.709, "c": 8.895}, "sites": [["Li", "1a", 0, 0, 0], ["Li", "1d", "1/3", "2/3", 0.5], ["Ba", "2i", "2/3", "1/3", 0.2367], ["Sb", "1b", 0, 0, 0.5], ["P", "1c", "1/3", "2/3", 0]], "relaxed_in": "r²SCAN+rVV10", "starting_structure": "a calculated one from the Open Quantum Materials Database"}, "values": {"sites": {"Sb": {"isomer_shift_mm_per_s": 1.62, "quadrupole_coupling_mm_per_s": -2.33, "Vzz_1e21_V_per_m2": 5.33, "asymmetry": 0, "Vzz_axis": "along c"}}}, "ground_state": {"method": "r²SCAN+rVV10", "program": "dft", "energy_above_hull_meV_per_atom": 27, "magnetic_order": "none"}, "notes_on_the_results": {"notes": ["By Löwdin's projections, Sb's valence shell holds 1.53 s and 4.29 p electrons, of which the p orbital along the axis of Vzz holds 1.40 electrons, and the two across it 1.45 each on average. These counts move charge from anions to cations, so they compare only between sites with like neighbours, and to about 0.03 electron. In our tests an imbalance of under 0.2 electron followed the gradient poorly. In a few test crystals an s electron was worth about −19 mm/s of shift, and a p electron +1."]}, "run_times": {"this_property": ["r²SCAN+rVV10 single point with electric field gradients (6 atoms, 320 k-points): 18 s on 4 vCPUs (Intel Xeon).", "r²SCAN+rVV10 single point (6 atoms, 320 k-points): 15 s on 4 vCPUs (Intel Xeon).", "Together these used 2.2 vCPU-minutes."]}}